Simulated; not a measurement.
{"formula": "C10H4Ba2O9", "space_group": "C2/c", "property": "orbital make-up of the electronic states", "method": {"name": "r²SCAN+rVV10, with Löwdin's projections of the states", "program": "our DFT code", "known_error": "In our tests on 61 crystals, our DFT code and VASP agreed within 0.05 eV on a centre and 1 point on a share nine times in ten, but another choice of orbitals often changes a share by 10 to 60% of itself, and typically moves a centre by 0.1 eV, or by 0.3 for an early metal's d and 0.7 for a metal's p."}, "notes": ["Our DFT code projects the states on free atoms' orbitals, made orthogonal by Löwdin's method, and our own script averages over energy, so counts and shares are approximate.", "A shell's centre is the mean energy of the middle 80% of its filled states, over all its element's atoms, and its marks are the means around their 10% and 90% points. Its count includes its share of the bonds, so a formally empty shell has one too.", "What a shell has below the lowest energy that is counted, as in the 2s bands of N, O and F, is left out, so its count can be short.", "Energies are from the valence-band top, and states are counted down to −12 eV, or −17 for Ba 5p. A shell may have gaps between its marks, so its centre is a mean and needn't be a level. Weight in a distant band can pull a mark far out, and the centre too.", "The shares of the highest filled and the lowest empty state are means over any states that are degenerate with them. Those within 0.3 eV can differ, since a flatter band nearby can outweigh that state.", "The rest of the states lies in shells that aren't named, such as most elements' outer s, or in no orbital, as between the atoms. Most metals' empty p shells aren't projected on, so their neighbours' counts and shares take in part of that weight.", "The empty d shell of Ba is projected on for the shares, and not for the counts.", "The d shell of Ba is wide enough to take in part of the neighbours' states, so its weight in the filled states can be too high.", "These states are calculated without spin–orbit coupling, which would split Ba 5p.", "The remaining notes are on the crystal's structure and ground state.", "The gap in r²SCAN+rVV10 is typically 20 to 30% too narrow, by our tests."], "values": {"filled_shells": {"Ba 5p": {"electrons_per_atom": 6.0, "centre_eV": -10.56, "lower_mark_eV": -10.9, "upper_mark_eV": -8.8}, "H 1s": {"electrons_per_atom": 0.5, "centre_eV": -6.01, "lower_mark_eV": -9.3, "upper_mark_eV": -3.2}, "C 2p": {"electrons_per_atom": 2.4, "centre_eV": -5.07, "lower_mark_eV": -10.0, "upper_mark_eV": -0.8}, "O 2p": {"electrons_per_atom": 4.8, "centre_eV": -3.07, "lower_mark_eV": -7.0, "upper_mark_eV": -0.8}}, "shares_within_0.3_eV_of_the_valence_band_top_percent": {"C 2p": 58, "O 2p": 40, "Ba 5d": 1, "the rest": 1}, "shares_within_0.3_eV_of_the_conduction_band_bottom_percent": {"C 2p": 73, "O 2p": 20, "Ba 5d": 3, "the rest": 4}, "shares_of_the_highest_filled_state_percent": {"C 2p": 75, "O 2p": 24, "the rest": 1}, "shares_of_the_lowest_empty_state_percent": {"C 2p": 73, "O 2p": 19, "Ba 5d": 4, "the rest": 4}}, "structure": {"cell": {"a": 7.784, "b": 17.489, "c": 8.97, "beta": 115.08}, "sites": [["Ba", "4e", 0, 0.0294, 0.25], ["Ba", "4e", 0, 0.4315, 0.25], ["H", "8f", 0.0646, 0.3115, 0.6133], ["H", "8f", 0.1084, 0.2201, 0.2935], ["C", "8f", 0.0739, 0.2846, 0.9386], ["C", "8f", 0.0852, 0.2057, 0.9603], ["C", "8f", 0.0936, 0.16, 0.5874], ["C", "8f", 0.2051, 0.4118, 0.9337], ["C", "8f", 0.2355, 0.3287, 0.9763], ["O", "4e", 0, 0.1854, 0.25], ["O", "8f", 0.0799, 0.0872, 0.5726], ["O", "8f", 0.1742, 0.4569, 0.0302], ["O", "8f", 0.1986, 0.4319, 0.7968], ["O", "8f", 0.2505, 0.1936, 0.6424]], "relaxed_in": "r²SCAN+rVV10", "starting_structure": "a measured one from the Crystallography Open Database"}, "ground_state": {"method": "r²SCAN+rVV10", "program": "our DFT code", "energy_above_hull_meV_per_atom": 121, "magnetic_order": "none"}, "notes_on_the_results": {"notes": ["The highest energy at which Ba 5p holds most of the states is −10.30 eV, with no empty range between that and the next filled states."]}, "run_times": {"this_property": ["Our DFT code, r²SCAN+rVV10 single point with density of states, 2 runs (50 atoms, 48 k-points, 567-point k-mesh for the density of states): 2.0 to 2.1 min each on 16 vCPUs (AMD EPYC).", "Of these, the runs added for the analysis of the shells (methods run: r²SCAN+rVV10) used 34 vCPU-minutes.", "Of these, the runs added for the analysis of the band edges (methods run: r²SCAN+rVV10) used 31 vCPU-minutes.", "A calculation may also rest on runs that weren't added for it."]}}